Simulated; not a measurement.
{"formula": "Rb2ZrF6", "space_group": "P-3m1", "property": "Seebeck coefficient against doping and temperature", "of": {"carriers": "holes"}, "method": {"name": "Boltzmann equation at a constant relaxation time, on r²SCAN's bands with spin–orbit coupling", "program": "The DFT code and BoltzTraP2 26.3.1", "known_error": "In our only tests with gaps over 1 eV in r²SCAN, on three oxides and TiCoSb, whose gaps reach 2.2 eV, it fell short of all 14 measured coefficients, typically by a third."}, "notes": ["BoltzTraP2 interpolated the bands from 49 k-points that symmetry leaves distinct, and misses further points near the edges by about 2 meV.", "Each mass is that of one parabolic band with as many holes and the same conductivity or Seebeck coefficient.", "The values without an axis are for grains of all orientations side by side.", "While one sign of carrier conducts, the coefficient depends on how the relaxation time changes with energy, and not on its length. The second set of values has scattering in proportion to the density of states, which in doped crystals missed measurements by more, nearly always falling short, and sometimes had the wrong sign.", "Doping only moves the Fermi level in the static crystal's bands, which is crude at 10²¹ per cm³. Phonon drag and polarons are left out, and whether the crystal can be so doped or so heated isn't calculated.", "The remaining notes are on the crystal's structure and ground state.", "The gap of a halide in r²SCAN is typically 25 to 35% too narrow, by our tests."], "caution": "Some of these results are doubtful; see the notes after them.", "values": {"net_doping_per_cm3": [1e+18, 1e+19, 1e+20, 1e+21], "seebeck_coefficient_microvolt_per_K": {"300 K": [858, 660, 461, 263], "600 K": [916, 718, 520, 321], "900 K": [952, 754, 555, 357]}, "seebeck_coefficient_with_scattering_by_density_of_states_microvolt_per_K": {"300 K": [846, 648, 450, 254], "600 K": [925, 727, 529, 331], "900 K": [968, 769, 571, 373]}, "seebeck_coefficient_by_axis_microvolt_per_K": {"a": {"300 K": [883, 685, 486, 288], "600 K": [917, 718, 520, 320], "900 K": [935, 737, 539, 339]}, "c": {"300 K": [836, 638, 439, 239], "600 K": [916, 718, 519, 322], "900 K": [969, 771, 572, 375]}}, "conductivity_over_relaxation_time_1e18_per_ohm_m_s": {"300 K": [0.0019, 0.019, 0.19, 1.8], "600 K": [0.0013, 0.013, 0.13, 1.2], "900 K": [0.001, 0.01, 0.1, 1.0]}, "conductivity_over_relaxation_time_by_axis_1e18_per_ohm_m_s": {"a": {"300 K": [0.0013, 0.013, 0.13, 1.3], "600 K": [0.001, 0.01, 0.1, 0.99], "900 K": [0.0008, 0.008, 0.08, 0.78]}, "c": {"300 K": [0.003, 0.03, 0.29, 2.8], "600 K": [0.0018, 0.018, 0.18, 1.7], "900 K": [0.0015, 0.015, 0.15, 1.5]}}, "fermi_level_below_the_valence_band_top_eV": {"300 K": [-0.21, -0.15, -0.1, -0.03], "600 K": [-0.47, -0.35, -0.23, -0.11], "900 K": [-0.74, -0.56, -0.38, -0.2]}, "conductivity_mass_in_electron_masses": {"300 K": [15, 15, 15, 16], "600 K": [22, 22, 22, 23], "900 K": [27, 27, 27, 27]}, "seebeck_mass_in_electron_masses": {"300 K": [17, 17, 17, 16], "600 K": [13, 13, 13, 13], "900 K": [12, 12, 12, 11]}, "highest_power_factor_over_relaxation_time_1e10_W_per_m_K2_s": {"300 K": 12, "600 K": 13, "900 K": 13}, "doping_at_that_power_factor_per_cm3": {"300 K": 1e+21, "600 K": 1e+21, "900 K": 1e+21}, "seebeck_coefficient_at_that_power_factor_microvolt_per_K": {"300 K": 263, "600 K": 321, "900 K": 357}, "gap_of_these_bands_eV": 7.6}, "structure": {"cell": {"a": 6.124, "c": 4.766}, "sites": [["Rb", "2d", "1/3", "2/3", 0.3019], ["Zr", "1a", 0, 0, 0], ["F", "6i", 0.1592, 0.8408, 0.7691]], "relaxed_in": "r²SCAN", "starting_structure": "a measured one from the Crystallography Open Database"}, "ground_state": {"method": "r²SCAN", "program": "dft", "energy_above_hull_meV_per_atom": 0, "magnetic_order": "none"}, "notes_on_the_results": {"notes": ["The holes are so heavy that they may hop rather than move in bands, which the calculation assumes.", "The bands have a gap of 7.60 eV, against a gap of 7.61 eV without spin–orbit coupling.", "Within 0.3 eV of their top, the valence bands have maxima at a point near k = (0, 0.25, 0.32) (2 valleys), at Γ (one valley, 0.01 eV lower), at a point near k = (0, 0, 0.3) (2 valleys, 0.03 eV lower), at a point near k = (0, 0, 0.18) (2 valleys, 0.07 eV lower) and further off at other points. Here k is in the reciprocal axes of the conventional cell. Valleys with a barrier of under 15 meV between them count as one.", "The highest power factor is sought among the dopings of 10¹⁷ to 10²¹ per cm³ that give the coefficient the carriers' own sign, and leave the Fermi level within 0.5 eV of the gap. At 300, 600 and 900 K it is still rising at one of those limits."]}, "run_times": {"this_property": ["r²SCAN+SOC single point with band energies, 2 runs (9 atoms, 80 k-points): 9 s (bands at 37 k-points) and 9 s (bands at 48 k-points) on 16 vCPUs (AMD EPYC).", "BoltzTraP2, band interpolation and Boltzmann transport (9 atoms, 16 bands, 49 irreducible k-points): 7 s on 4 vCPUs (AMD EPYC).", "BoltzTraP2, band interpolation and search for valleys (9 atoms, 16 bands, 49 irreducible k-points): 3 s on 4 vCPUs (AMD EPYC).", "Together these used 5.5 vCPU-minutes."]}}